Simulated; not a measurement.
{"material": "amorphous SiO₂/largely crystalline HfO₂ with an oxide layer of 50% Nb and 50% Tb", "family": "dipole layers between amorphous silica and largely crystalline hafnia", "design": {"dopant": "Nb", "codopant": "Tb", "share": 50}, "added_cations_1e14_per_cm2": {"Nb": 3.63, "Tb": 3.63}, "method": "Learned potentials made this structure. NEP89 quenched the two films, and PET-MAD relaxed them, and then, with every mass set to 25 u, melted the middle of the stack at 5000 K, held it at 3200 K for 4.5 ps, cooled it to 1400 K in 9 ps and then to 100 K, and relaxed it. r²SCAN in our DFT code at 500 eV (PAW, Γ point, dipole correction) then relaxed it for up to 12 steps, towards 0.12 eV/Å. Atoms tagged 0 stayed where the potentials put them, and those tagged 2 moved as one body. The undoped stacks' and crystalline oxides' values were calculated beforehand in our DFT code, with the same PAW files. A threshold shift is the vacuum step of a blank, which is the same stack with a layer of HfO₂, less this stack's. The learned potential is poor for open 4f shells, so it melted Y in place of Tb, and only the DFT relaxation tells the two apart. There Tb is trivalent, with its 4f electrons held in the core, so their levels are left out of the gap.", "check_against_measurements": "This method missed its check: for six elements, differences between mean shifts were 0.32 V off, where 0.25 was allowed and predicting no change gives 0.44. That supports a large change's direction, and not its size. The other quantities are unchecked. No measured shift was compared for Nb. No measured shift was compared for Tb.", "limits": "There is no silicon channel, gate metal or fixed charge, and the layer was put at the interface by hand. The potentials have no explicit long-range electrostatics. PET-MAD's energies favour large dipoles more than r²SCAN's do, so it probably exaggerates differences between layers. The slab's free faces can set its gap. The melt's height is fixed by an assumed volume for each oxide, which the added thickness mostly repeats.", "note": "This is one small glass. Its step scatters from glass to glass by 0.6 to 1.2 V, depending on the layer, so only the mean of many is a prediction. A state's shares are as our DFT code divides it among the atoms, and another division would give other shares.", "caution": "Some of these results are doubtful; see the notes after them.", "zero_of_the_shifts": "The blank only adds HfO₂ to HfO₂, which should shift nothing, yet its vacuum step lies 0.26 ± 0.05 V from that of the stack with no layer, for an unknown cause. So the zero of these shifts is unsure by about that much, and those from the blank were mostly more negative than the measured ones. This layer's mean shift is negative from the blank and positive from the stack with no layer, so the calculation doesn't show which way it moves a threshold.", "threshold_shift_of_all_cells_V": {"mean": -0.138, "standard_error": 0.072, "cells": 128, "mean_from_the_stack_with_no_layer": 0.127}, "r2SCAN": {"vacuum_step_hafnia_less_silica_eV": -0.843, "slab_gap_eV": 3.387, "highest_filled_state_shares": {"O": 0.96, "Si": 0.02, "Hf": 0.01, "Nb": 0.0, "Tb": 0.01}, "lowest_empty_state_shares": {"O": 0.33, "Si": 0.01, "Hf": 0.07, "Nb": 0.57, "Tb": 0.02}, "threshold_shift_V": -0.552, "largest_force_left_eV_per_angstrom": 0.637, "dopants": {"Nb": {"effective_coordination_number": 4.61, "oxygen_bond_angstrom": 1.917, "share_of_its_oxygens_on_Si": 0.12, "share_of_its_oxygens_on_Hf": 0.65}, "Tb": {"effective_coordination_number": 5.26, "oxygen_bond_angstrom": 2.284, "share_of_its_oxygens_on_Si": 0.3, "share_of_its_oxygens_on_Hf": 0.55}}, "Si_O_Si_bridges": 42, "oxygens_on_one_Si": 12, "O_O_bonds": 0}, "structure_from_the_learned_potentials": {"cell_angstrom": [10.5, 10.5, 30.0], "elements": "O O Si O Si O O O O O Si Si O O O O O O O Si O O Si O O O O O Si O O O O Si O Si O Si O O Si O O O Si O O O Si O Si Si Si Si Si O O O O O O O O O Si Si Si Si O Si O Si O O O Hf O O O O O O O Hf Hf O O O O O Hf Hf O O O O O O Hf Hf O O Hf O Hf O O Hf Hf O Hf Hf O O Hf O Hf O O Hf O O O O O O Hf O Hf O O Hf O O O Hf O Hf Hf O O Hf Hf O O O Nb O Tb Tb O Tb O Nb O Tb O O O O O O O O O Nb Nb O", "tags": "111011001000011111000100110010101011101010011011010000000011000001111111212212121112222111212211112111111221122112221222212122221122111211222112111111111111111111111111", "positions_angstrom": [[0.855, 4.81, 16.012], [10.26, 4.759, 9.84], [1.302, 0.652, 9.539], [2.556, 7.418, 8.944], [2.312, 9.018, 14.263], [7.03, 5.66, 13.603], [2.048, 0.667, 8.117], [3.734, 3.728, 6.184], [1.241, 9.608, 10.057], [0.396, 8.59, 7.9], [4.088, 7.032, 8.594], [5.14, 9.681, 7.065], [4.251, 5.845, 7.506], [2.318, 7.731, 17.717], [3.956, 1.255, 12.532], [8.465, 1.928, 11.024], [0.063, 7.368, 10.002], [1.072, 6.016, 11.852], [7.866, 5.01, 7.795], [4.957, 4.532, 6.868], [5.914, 10.472, 8.266], [8.316, 10.422, 9.389], [1.022, 4.642, 8.757], [4.654, 8.32, 7.804], [6.187, 2.656, 12.082], [6.427, 9.014, 10.49], [7.579, 8.41, 8.095], [7.849, 2.363, 8.534], [8.518, 5.421, 13.147], [9.134, 9.117, 6.023], [9.689, 5.756, 14.269], [1.551, 3.405, 7.846], [7.203, 4.151, 10.221], [1.189, 8.236, 9.248], [5.23, 2.554, 14.424], [10.258, 6.067, 10.863], [3.904, 9.501, 11.049], [7.139, 3.821, 8.614], [5.288, 7.919, 12.649], [9.204, 5.132, 5.652], [2.328, 4.913, 11.538], [6.347, 9.361, 5.989], [3.873, 10.435, 6.392], [2.249, 4.715, 9.894], [5.403, 1.664, 13.072], [7.524, 7.031, 5.908], [6.158, 0.247, 13.316], [1.463, 9.651, 15.526], [2.306, 0.413, 6.534], [2.226, 1.185, 10.76], [7.704, 5.474, 6.246], [7.001, 9.549, 9.09], [0.225, 5.644, 6.039], [2.143, 3.384, 6.304], [7.676, 8.526, 6.47], [5.615, 3.677, 8.085], [6.231, 4.824, 5.84], [2.024, 1.841, 5.8], [4.808, 7.075, 10.053], [10.396, 1.433, 9.345], [0.423, 7.21, 5.583], [0.58, 5.734, 7.633], [1.295, 9.807, 5.868], [1.266, 4.502, 5.475], [0.193, 8.676, 6.308], [5.07, 8.341, 11.081], [7.598, 3.199, 11.494], [8.778, 1.44, 9.531], [8.968, 6.276, 11.794], [5.274, 2.37, 16.04], [3.718, 5.516, 12.016], [3.018, 0.177, 11.784], [9.213, 6.911, 22.691], [8.765, 1.787, 18.004], [7.464, 9.664, 24.464], [5.716, 8.375, 24.085], [3.909, 0.428, 20.798], [2.218, 4.392, 22.501], [3.895, 5.711, 20.788], [3.968, 1.981, 24.523], [9.03, 0.179, 15.747], [7.431, 5.419, 20.857], [1.303, 2.816, 19.443], [9.22, 3.133, 24.089], [0.465, 0.548, 22.99], [5.722, 4.383, 22.504], [0.469, 1.982, 24.518], [8.846, 3.624, 15.992], [0.369, 0.468, 20.737], [7.484, 8.459, 17.491], [9.214, 8.376, 24.083], [9.146, 9.46, 20.436], [3.961, 9.666, 24.459], [7.465, 7.224, 24.511], [4.191, 3.125, 20.396], [9.488, 9.957, 18.44], [5.466, 5.993, 18.72], [7.488, 0.391, 20.812], [7.465, 5.792, 22.984], [7.452, 3.507, 17.592], [0.84, 2.059, 16.858], [7.804, 8.637, 14.087], [5.694, 1.27, 20.197], [1.78, 10.375, 18.439], [2.18, 9.806, 20.412], [3.963, 7.226, 24.51], [3.965, 4.421, 24.456], [9.608, 5.594, 16.65], [7.554, 0.061, 17.329], [0.461, 9.667, 24.455], [3.964, 5.795, 22.984], [9.312, 5.818, 20.048], [6.546, 3.044, 19.4], [7.47, 1.979, 24.525], [3.966, 0.548, 22.997], [0.467, 4.422, 24.452], [0.447, 8.361, 17.964], [5.719, 9.634, 22.506], [2.216, 6.914, 22.687], [5.72, 3.13, 24.091], [2.218, 1.662, 22.702], [5.327, 3.806, 16.794], [5.715, 6.908, 22.694], [9.913, 7.652, 16.283], [2.213, 9.638, 22.501], [9.218, 4.387, 22.501], [2.218, 3.133, 24.087], [5.719, 1.658, 22.709], [2.355, 4.174, 20.395], [5.703, 7.263, 15.385], [9.216, 1.662, 22.705], [7.467, 0.545, 22.998], [2.745, 5.136, 18.571], [0.56, 8.52, 20.025], [3.347, 8.189, 20.198], [2.214, 8.378, 24.08], [8.53, 7.694, 20.094], [5.642, 4.639, 20.351], [0.465, 5.797, 22.979], [7.47, 4.42, 24.459], [9.21, 9.637, 22.504], [0.233, 1.351, 18.699], [1.39, 5.466, 14.112], [0.466, 7.226, 24.506], [5.905, 0.325, 18.532], [1.823, 3.979, 12.788], [6.307, 7.136, 17.147], [3.847, 9.108, 14.75], [4.95, 5.799, 13.733], [9.899, 8.894, 14.626], [6.763, 1.82, 16.452], [3.609, 9.921, 16.846], [10.347, 6.493, 18.363], [9.83, 1.978, 15.665], [8.551, 3.884, 12.597], [2.704, 3.825, 16.763], [10.492, 1.975, 14.086], [1.574, 7.568, 14.046], [3.187, 5.117, 15.017], [4.725, 8.14, 17.817], [0.617, 5.437, 20.849], [8.982, 4.489, 18.549], [3.896, 1.647, 16.521], [2.077, 9.913, 12.9], [5.995, 9.93, 15.941], [6.067, 9.082, 14.262], [3.63, 6.92, 18.92], [7.48, 5.629, 16.903]]}, "structure_after_r2SCAN": {"cell_angstrom": [10.5, 10.5, 30.0], "elements": "O O Si O Si O O O O O Si Si O O O O O O O Si O O Si O O O O O Si O O O O Si O Si O Si O O Si O O O Si O O O Si O Si Si Si Si Si O O O O O O O O O Si Si Si Si O Si O Si O O O Hf O O O O O O O Hf Hf O O O O O Hf Hf O O O O O O Hf Hf O O Hf O Hf O O Hf Hf O Hf Hf O O Hf O Hf O O Hf O O O O O O Hf O Hf O O Hf O O O Hf O Hf Hf O O Hf Hf O O O Nb O Tb Tb O Tb O Nb O Tb O O O O O O O O O Nb Nb O", "tags": "111011001000011111000100110010101011101010011011010000000011000001111111212212121112222111212211112111111221122112221222212122221122111211222112111111111111111111111111", "positions_angstrom": [[0.92, 4.916, 15.873], [10.29, 4.725, 9.844], [1.298, 0.653, 9.536], [2.556, 7.418, 8.944], [2.463, 8.98, 14.278], [7.127, 5.78, 13.671], [2.048, 0.667, 8.117], [3.734, 3.728, 6.184], [1.211, 9.61, 10.055], [0.396, 8.59, 7.9], [4.088, 7.032, 8.594], [5.14, 9.681, 7.065], [4.251, 5.845, 7.506], [2.447, 7.806, 17.494], [3.856, 1.218, 12.627], [8.487, 1.942, 11.014], [0.06, 7.362, 9.987], [1.137, 6.039, 11.794], [7.866, 5.01, 7.795], [4.957, 4.532, 6.868], [5.914, 10.472, 8.266], [8.312, 10.425, 9.402], [1.022, 4.642, 8.757], [4.654, 8.32, 7.804], [6.067, 2.574, 11.773], [6.402, 9.028, 10.479], [7.579, 8.41, 8.095], [7.849, 2.363, 8.534], [8.537, 5.409, 13.084], [9.134, 9.117, 6.023], [9.831, 5.713, 14.057], [1.551, 3.405, 7.846], [7.239, 4.192, 10.195], [1.189, 8.236, 9.248], [5.402, 2.676, 14.199], [10.292, 6.051, 10.841], [3.866, 9.493, 11.073], [7.139, 3.821, 8.614], [5.308, 7.935, 12.629], [9.204, 5.132, 5.652], [2.368, 4.887, 11.479], [6.347, 9.361, 5.989], [3.873, 10.435, 6.392], [2.289, 4.728, 9.838], [5.373, 1.674, 12.918], [7.524, 7.031, 5.908], [6.192, 0.294, 13.129], [1.463, 9.525, 15.462], [2.306, 0.413, 6.534], [2.209, 1.164, 10.774], [7.704, 5.474, 6.246], [7.001, 9.549, 9.09], [0.225, 5.644, 6.039], [2.143, 3.384, 6.304], [7.676, 8.526, 6.47], [5.615, 3.677, 8.085], [6.231, 4.824, 5.84], [2.024, 1.841, 5.8], [4.794, 7.078, 10.058], [10.396, 1.432, 9.325], [0.423, 7.21, 5.583], [0.58, 5.734, 7.633], [1.295, 9.807, 5.868], [1.266, 4.502, 5.475], [0.193, 8.676, 6.308], [5.051, 8.351, 11.074], [7.541, 3.177, 11.437], [8.782, 1.442, 9.524], [8.955, 6.192, 11.694], [5.446, 2.622, 15.816], [3.737, 5.477, 12.023], [2.957, 0.143, 11.823], [9.357, 6.983, 22.36], [8.966, 1.948, 17.662], [7.607, 9.736, 24.134], [5.86, 8.447, 23.754], [4.025, 0.513, 20.497], [2.361, 4.463, 22.17], [4.039, 5.766, 20.499], [4.111, 2.053, 24.193], [8.928, 0.256, 15.64], [7.604, 5.508, 20.514], [1.586, 2.963, 18.91], [9.363, 3.204, 23.758], [0.609, 0.619, 22.66], [5.865, 4.455, 22.174], [0.613, 2.053, 24.187], [8.924, 3.722, 15.622], [0.532, 0.639, 20.415], [7.596, 8.628, 17.416], [9.358, 8.448, 23.752], [9.313, 9.536, 20.099], [4.104, 9.737, 24.128], [7.608, 7.295, 24.181], [4.355, 3.197, 20.084], [9.656, 10.109, 18.122], [5.598, 6.093, 18.457], [7.613, 0.498, 20.425], [7.609, 5.864, 22.654], [7.632, 3.699, 17.3], [0.881, 2.046, 16.461], [7.927, 8.784, 13.84], [5.765, 1.42, 19.927], [1.969, 10.546, 18.14], [2.288, 9.862, 20.092], [4.106, 7.297, 24.18], [4.109, 4.492, 24.126], [9.692, 5.873, 16.246], [7.618, 0.198, 17.232], [0.604, 9.738, 24.125], [4.107, 5.866, 22.654], [9.482, 5.966, 19.668], [6.705, 3.149, 19.084], [7.613, 2.051, 24.195], [4.11, 0.619, 22.666], [0.611, 4.494, 24.122], [0.599, 8.584, 17.411], [5.863, 9.706, 22.176], [2.36, 6.986, 22.356], [5.863, 3.201, 23.761], [2.362, 1.733, 22.372], [5.662, 4.093, 16.427], [5.859, 6.98, 22.364], [10.01, 7.881, 15.758], [2.356, 9.709, 22.17], [9.361, 4.458, 22.171], [2.362, 3.205, 23.756], [5.862, 1.73, 22.379], [2.512, 4.278, 20.087], [5.754, 7.413, 15.283], [9.36, 1.734, 22.374], [7.61, 0.616, 22.667], [2.905, 5.259, 18.315], [0.683, 8.67, 19.656], [3.435, 8.235, 20.009], [2.358, 8.449, 23.75], [8.643, 7.8, 19.841], [5.817, 4.734, 20.043], [0.608, 5.868, 22.648], [7.614, 4.492, 24.129], [9.353, 9.709, 22.174], [0.402, 1.46, 18.426], [1.569, 5.462, 14.005], [0.609, 7.298, 24.176], [5.806, 0.462, 18.245], [1.8, 3.916, 12.661], [6.444, 7.29, 17.018], [3.961, 9.413, 14.69], [4.997, 5.811, 13.758], [9.983, 9.542, 14.176], [6.865, 1.953, 16.294], [3.989, 10.205, 16.801], [10.356, 6.798, 17.957], [9.77, 2.004, 15.467], [8.386, 3.84, 12.63], [2.62, 3.766, 16.685], [10.288, 1.311, 13.878], [2.213, 7.406, 14.029], [3.282, 4.901, 14.912], [4.884, 8.302, 17.704], [0.774, 5.513, 20.485], [9.198, 4.616, 18.23], [4.078, 1.934, 16.36], [1.983, 9.836, 12.907], [6.185, 10.034, 15.787], [6.195, 9.152, 14.111], [3.736, 7.036, 18.674], [7.66, 5.834, 16.701]]}, "notes_on_the_results": {"known_limit": "Where our DFT code holds a lanthanide's 4f shell in the core, it uses pslibrary's PAW files with an added f projector. That projector was set by agreement with VASP, so a repeat in VASP isn't wholly independent. "}, "run_times": ["melt and quench of 2 cells with the learned potential PET-MAD, 64 runs (168 atoms): 2,110 to 5,756 s each on 4 vCPUs (AMD EPYC, Intel Xeon).", "r²SCAN relaxation in our DFT code, 128 runs (168 atoms): 141 to 1,227 s each on 16 vCPUs (AMD EPYC, Intel Xeon).", "HSE06 single point in our DFT code, 4 runs (168 atoms): 643 to 1,823 s each on 16 vCPUs (AMD EPYC, Intel Xeon)."]}